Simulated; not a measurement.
{"reaction": "[Au(H₂O)₂]⁺ + C₂H₃O₂⁻ ⇌ [Au(C₂H₃O₂)(H₂O)] + H₂O", "what": "Binding of C₂H₃O₂⁻, to give Au(I) with 1 × acetate, at a net charge of 0", "ligand": {"name": "acetate", "as_a_neutral_molecule": "C₂H₄O₂", "SMILES_without_its_movable_protons,_and_with_its_donors_numbered": "[O-:1]C(C)=[O:2]"}, "about": "An equilibrium in water at 25 °C and infinite dilution, of the sort that decides what wet etches, cleans and polishes dissolve and keep in solution. A complex here has one central atom, and is given in its lowest form found, with whatever number of bound waters that has. Ions and ligands are crossed to fill series, so many of these species would really precipitate, polymerise or react further, or form too slowly to be seen, and none of that is considered.", "series": ["Binding of C₂H₃O₂⁻, to give M(I) with 1 × acetate, at a net charge of 0", "Binding of L, with a charge of −1, to give Au(I) with 1 × L, at a net charge of 0", "Binding of C₂H₃O₂⁻, to give Au(I) with n × acetate, at a net charge of +1 − n"], "method": {"solvent": "There are two models of the water, both inside a continuum. The fuller one gives each solute 12 explicit outer waters, beyond any that are bound to its centre. The other has no outer waters. The continuum has no hydrogen bonds, and hydrates small or highly charged ions too weakly, so without outer waters a reaction that neutralises charge is often too favourable by many powers of ten.", "structures": "The learned potential OrbMol-v2, with a cheap continuum and corrections from DFT, searched the number of bound waters, the donors, the protons' places, the shape and the conformation. The lowest forms were then relaxed in B3LYP-D4 by PySCF, in C-PCM water with SMD's radii, with def2-SVP on H to F, def2-TZVP on heavier atoms (less the main groups' f functions), and diffuse functions on N, chalcogens and halogens. They were ranked by their free energy in ωB97M-V, the main method, less 8 kJ/mol for each bound water, which is our estimate of its gain from outer waters. The lowest was given outer waters, as were any close second and any likely form with one or two more bound waters, which may last only among outer ones. The lowest of those was then taken, by that method and the potential's vibrations, or by DFT's own where those were in doubt. It's used in every method. The model with no outer waters uses the form from which that cluster was begun, which needn't be its own lowest. Except under its clusters, a species is described below as it is with no outer waters.", "outer_waters": "The learned potential searched about 250 arrangements of the outer waters on that form, and B3LYP-D4 relaxed the whole of the likeliest cluster in which the solute keeps its protons and ligands. Its vibrations are from one-sided differences of DFT's forces, less the potential's estimate of their anharmonic error. A solute X has the chemical potential of X(H₂O)₁₂, less that of (H₂O)₁₂ at a twelfth of the liquid's concentration. One minimum so stands for the liquid's many arrangements. Bound waters may come off as it relaxes, which leaves more than 12 outer ones, and those further ones are subtracted at water's own chemical potential. The solute's conformation isn't searched again among the waters, so it may keep an inner hydrogen bond that they would really open. A free ligand, or an ion with only water's ligands, usually has the mean of two or three independent searches. Any CCSD(T) value with outer waters is ωB97M-V's, plus what CCSD(T) changes in the reaction without them, in which each proton is for this counted as H₃O⁺ less H₂O. There is none if a species has another form among the waters.", "free_energies": "All methods share the terms for nuclear motion: a rigid rotor with B3LYP-D4's unscaled harmonic vibrations, from differences of its forces, with Grimme's free-rotor entropy for modes under about 100 cm⁻¹. Small imaginary wavenumbers, which waters' nearly free turns often give, count as real. The terms include the spin's multiplicity and the symmetry number, which for a complex and its clusters is that of its donors on the nearest ideal polyhedron, halved if it's chiral and its ligand isn't. A linear complex has the whole molecule's, if that is larger. Other forms, conformers and orbital degeneracy aren't counted. Solutes are at 1 mol/L, and water is the pure liquid.", "energies": "Final energies are single points by PySCF, in the def2-TZVPD basis with density fitting, in SMD's continuum of water at 25 °C, with SMD18's radii for Br and I and at least 2 Å for each metal. Elements past Kr have def2's scalar-relativistic core potentials, and there is no other relativity, no spin–orbit coupling and no counterpoise correction. The second continuum is C-PCM, with 1.2 times the van der Waals radii (1.32 Å for H, and at least 2.4 Å for metals) and no surface tensions. The values in a vacuum are on the same structures. There most ions with two or more negative charges don't bind their last electrons, which only the basis holds in. CCSD(T) is a composite estimate of its basis limit in a vacuum, with ωB97M-V's solvation energy added: Hartree–Fock in quadruple zeta, MP2's correlation extrapolated from triple and quadruple zeta (both by PySCF), and Psi4's DLPNO-CCSD(T) less its local MP2 in triple zeta, with its normal cut-offs, but for a tight one on pairs and looser ones on triples. The bases are jun-cc-pV(n+d)Z for H, B to F and Al to Cl, cc-pwCVnZ for the d block, and aug-cc-pwCVnZ less its highest diffuse shell for the heavier p block, with core potentials from Cu on. The d block's outer cores and the heavier p block's d shells are correlated, and other cores are frozen. On 14 small reactions of ours, the local approximation was 0.014 eV (0.6% of their mean size) from canonical CCSD(T) on average, and at most 0.04 eV (3%), and bound every complex a little too weakly.", "water": "With outer waters, a water molecule's chemical potential is the step from (H₂O)₁₂ to (H₂O)₁₃, by the means of about 16 searches of each. Without them, it's that of one molecule in the continuum, at 55.34 mol/L.", "properties": "Charges, spins and Wiberg's bond orders are of ωB97M-V's orbitals in SMD, in intrinsic atomic orbitals that are built on the free atoms' Hartree–Fock orbitals. The frontier levels are that calculation's too, where the lowest empty one is often a diffuse state, and the dipole is about the centre of mass.", "tests": "Of 464 species that were searched again with twice the starts, 13 came out over 14 kJ/mol lower with outer waters, which is 2.5 powers of ten in a constant, and 13 as much higher. The largest fall was 25 kJ/mol. Of 925 searches of outer waters on ions that had several, 1 ended over 25 kJ/mol above their middle one, or the lower of two. Such a stray is left out, but wouldn't be noticed in a complex with a ligand, which nearly always has only one. In 189 reactions with no outer waters, ωB97M-V/def2-QZVPPD was 2.9 kJ/mol from the main method on average (4.2% of their free energies' mean size). In 189 reactions with no outer waters, ωB97M-V by Psi4 was 0.9 kJ/mol from the main method on average (1.3% of their free energies' mean size).", "runs": "The runs below include those on rival forms, whose warnings needn't apply to the forms that are used."}, "results": [{"model": "with 12 outer waters", "equation": "[Au(H₂O)₂]⁺ + C₂H₃O₂⁻ ⇌ [Au(C₂H₃O₂)(H₂O)] + H₂O", "known_error": "Against 553 binding constants that were measured, or follow from measured constants, ωB97M-V's values with 12 outer waters were 2.5 powers of ten off on average (50% of their mean size), with a mean error of +1.8. The other methods' average misses were: PBE0-D3(BJ) 3.3, r²SCAN-D4 2.9, CCSD(T) 2.5 (on 131). Between like-charged cases that differ only in the ion or the ligand, the 2741 changes were off by 67% of their measured mean size, and 92% of the 1754 of a power of ten or more had the right sign. Within one oxidation state, the 2708 changes were off by 67% of their measured mean size, and 92% of the 1736 of a power of ten or more had the right sign. The check of ωB97M-V, whose marks were 2 powers of ten, 50% and 85%, was missed. For the 270 with a ligand that we class, like this one, as binding by one donor, the mean error was +0.3, with a standard deviation of 1.9. For the 47 with this case's charges, the mean error was +0.0, with a standard deviation of 2.1. For the 17 with this ligand, the mean error was +0.6, with a standard deviation of 1.3. Too few have this ion to give an error for those.", "scatter": "Independent searches of one solute's outer waters scatter by about 6 kJ/mol, which here is a standard deviation of about 1.3 in the value.", "log₁₀ K of binding": {"ωB97M-V": 4.8, "PBE0-D3(BJ)": 3.5, "r²SCAN-D4": 4.4, "CCSD(T)": 6.6}, "agreement": "The 4 methods agree in sign, and span 3.1, or 65% of ωB97M-V's value. They share the structures and the model of the water, whose errors aren't in that spread."}, {"model": "with no outer waters", "equation": "[Au(H₂O)₂]⁺ + C₂H₃O₂⁻ ⇌ [Au(C₂H₃O₂)(H₂O)] + H₂O", "known_error": "Against 553 binding constants that were measured, or follow from measured constants, ωB97M-V's values with no outer waters were 9.3 powers of ten off on average (185% of their mean size), with a mean error of +9.3. The other methods' average misses were: PBE0-D3(BJ) 10.0, r²SCAN-D4 10.1, LC-ωPBE-D3(BJ) 10.4, CCSD(T) 9.1 (on 188). Between like-charged cases that differ only in the ion or the ligand, the 2741 changes were off by 121% of their measured mean size, and 93% of the 1754 of a power of ten or more had the right sign. Within one oxidation state, the 2708 changes were off by 120% of their measured mean size, and 93% of the 1736 of a power of ten or more had the right sign. The check of ωB97M-V, whose marks were 2 powers of ten, 50% and 85%, was missed. For the 270 with a ligand that we class, like this one, as binding by one donor, the mean error was +6.9, with a standard deviation of 5.1. For the 47 with this case's charges, the mean error was +7.4, with a standard deviation of 4.2. For the 17 with this ligand, the mean error was +5.8, with a standard deviation of 2.4. Too few have this ion to give an error for those.", "log₁₀ K of binding": {"ωB97M-V": 9.6, "PBE0-D3(BJ)": 10.4, "r²SCAN-D4": 11.6, "LC-ωPBE-D3(BJ)": 9.6, "CCSD(T)": 11.3}, "agreement": "The 5 methods agree in sign, and span 2.0, or 21% of ωB97M-V's value. They share the structures and the model of the water, whose errors aren't in that spread.", "in_another_continuum": {"ωB97M-V in C-PCM": 14.4}}], "free_energy's_parts_kJ_per_mol": {"ωB97M-V energy in a vacuum": -544.1, "ωB97M-V SMD solvation": 476.5, "B3LYP-D4 nuclear motion, with spin and symmetry": 13.0, "total with no outer waters": -54.7, "ωB97M-V change to the model with outer waters": 27.1, "total with 12 outer waters": -27.5}, "species": [{"species": "[Au(H₂O)₂]⁺", "spin": "singlet", "coordination_number": 2, "shape": "linear", "bonds_to_the_centre": [{"donor": "H₂O", "B3LYP-D4_lengths_Å": [2.071, 2.071], "ωB97M-V_bond_orders": [0.32, 0.32]}], "ωB97M-V_charges_e": {"Au": 0.61, "H₂O, on average": 0.2}, "most_positive_proton": {"on": "O", "ωB97M-V_charge_e": 0.456, "B3LYP-D4_bond_length_Å": 0.975}, "ωB97M-V_levels_eV": {"highest filled": -10.307, "lowest empty": 0.31}, "ωB97M-V_dipole_D": 3.7, "ωB97M-V_SMD_solvation_energy_kJ_per_mol": -307.2, "CCSD_T1_diagnostic": 0.0131, "B3LYP-D4_zero_point_energy_kJ_per_mol": 132.3, "B3LYP-D4_symmetric_stretch_of_the_bonds_to_the_centre_cm⁻¹": 413, "symmetry_number": 2, "searched": {"relaxations by the learned potential": 264, "constitutions ranked by DFT": 5, "forms that DFT began to relax": 6}, "its_clusters_with_outer_waters": [{"hydrogen_bonds_given_to_the_outer_waters": 4, "hydrogen_bonds_taken_from_them": 1, "ωB97M-V_charge_on_them_e": 0.39, "B3LYP-D4_bonds_to_the_centre_Å": {"H₂O": [2.047, 2.049]}, "ωB97M-V_chemical_potential_less_that_with_no_outer_waters_kJ_per_mol": -19.6}, {"hydrogen_bonds_given_to_the_outer_waters": 4, "hydrogen_bonds_taken_from_them": 0, "ωB97M-V_charge_on_them_e": 0.42, "B3LYP-D4_bonds_to_the_centre_Å": {"H₂O": [2.046, 2.055]}, "ωB97M-V_chemical_potential_less_that_with_no_outer_waters_kJ_per_mol": -24.2}, {"hydrogen_bonds_given_to_the_outer_waters": 4, "hydrogen_bonds_taken_from_them": 0, "ωB97M-V_charge_on_them_e": 0.4, "B3LYP-D4_bonds_to_the_centre_Å": {"H₂O": [2.044, 2.048]}, "ωB97M-V_chemical_potential_less_that_with_no_outer_waters_kJ_per_mol": -22.8}]}, {"species": "C₂H₃O₂⁻", "spin": "singlet", "ωB97M-V_most_negative_donor's_charge_e": -0.8, "ωB97M-V_levels_eV": {"highest filled": -9.431, "lowest empty": 1.207}, "ωB97M-V_dipole_D": 5.56, "ωB97M-V_SMD_solvation_energy_kJ_per_mol": -301.2, "CCSD_T1_diagnostic": 0.0168, "B3LYP-D4_zero_point_energy_kJ_per_mol": 126.5, "symmetry_number": 1, "searched": {"relaxations by the learned potential": 132, "constitutions ranked by DFT": 1, "forms that DFT began to relax": 1}, "its_clusters_with_outer_waters": [{"hydrogen_bonds_given_to_the_outer_waters": 0, "hydrogen_bonds_taken_from_them": 5, "ωB97M-V_charge_on_them_e": -0.38, "ωB97M-V_chemical_potential_less_that_with_no_outer_waters_kJ_per_mol": -10.3}, {"hydrogen_bonds_given_to_the_outer_waters": 0, "hydrogen_bonds_taken_from_them": 6, "ωB97M-V_charge_on_them_e": -0.39, "ωB97M-V_chemical_potential_less_that_with_no_outer_waters_kJ_per_mol": -15.6}, {"hydrogen_bonds_given_to_the_outer_waters": 0, "hydrogen_bonds_taken_from_them": 5, "ωB97M-V_charge_on_them_e": -0.39, "ωB97M-V_chemical_potential_less_that_with_no_outer_waters_kJ_per_mol": -14.6}]}, {"species": "[Au(C₂H₃O₂)(H₂O)]", "spin": "singlet", "coordination_number": 2, "shape": "linear", "opposite_each_other": ["H₂O and carboxyl O of C₂H₃O₂"], "bonds_to_the_centre": [{"donor": "carboxyl O of C₂H₃O₂", "B3LYP-D4_lengths_Å": [2.025], "ωB97M-V_bond_orders": [0.4]}, {"donor": "H₂O", "B3LYP-D4_lengths_Å": [2.089], "ωB97M-V_bond_orders": [0.28]}], "ωB97M-V_charges_e": {"Au": 0.54, "C₂H₃O₂": -0.72, "H₂O": 0.18}, "most_positive_proton": {"on": "O", "ωB97M-V_charge_e": 0.453, "B3LYP-D4_bond_length_Å": 0.974}, "ωB97M-V_levels_eV": {"highest filled": -9.618, "lowest empty": 0.65}, "ωB97M-V_dipole_D": 9.96, "ωB97M-V_SMD_solvation_energy_kJ_per_mol": -101.1, "CCSD_T1_diagnostic": 0.016, "B3LYP-D4_zero_point_energy_kJ_per_mol": 198.3, "symmetry_number": 1, "searched": {"relaxations by the learned potential": 176, "constitutions ranked by DFT": 8, "forms that DFT began to relax": 8}, "B3LYP-D4_harmonic_wavenumbers_cm⁻¹": "88i 56 84 92 166 182 282 424 540 575 613 698 752 946 1022 1043 1319 1376 1408 1430 1591 1632 3046 3130 3167 3709 3778", "B3LYP-D4_atoms_Å": "Au 0.000 0.000 0.000; O 1.766 0.945 -0.298; C 2.557 1.208 0.705; C 3.854 1.873 0.300; O 2.302 0.930 1.882; H 4.365 2.291 1.176; H 4.505 1.114 -0.166; H 3.673 2.658 -0.448; O -1.835 -0.969 0.245; H -1.773 -1.925 0.070; H -2.522 -0.633 -0.359", "its_clusters_with_outer_waters": [{"hydrogen_bonds_given_to_the_outer_waters": 2, "hydrogen_bonds_taken_from_them": 4, "ωB97M-V_charge_on_them_e": 0.02, "B3LYP-D4_bonds_to_the_centre_Å": {"carboxyl O of C₂H₃O₂": [2.038], "H₂O": [2.058]}, "ωB97M-V_chemical_potential_less_that_with_no_outer_waters_kJ_per_mol": -17.6}], "the_first_cluster's_B3LYP-D4_atoms_Å": "Au 0.000 0.000 0.000; O 1.729 1.079 0.017; C 2.470 1.122 1.084; C 3.744 1.913 0.929; O 2.172 0.555 2.149; H 4.298 1.951 1.874; H 4.366 1.443 0.152; H 3.508 2.932 0.588; O -1.719 -1.131 -0.030; H -1.706 -1.740 -0.828; H -2.554 -0.562 0.007; O -3.733 0.453 0.392; H -3.928 1.078 -0.324; H -3.266 0.988 1.088; O -0.881 -2.812 2.141; H 0.090 -2.613 2.134; H -1.263 -2.198 1.483; O -2.348 1.768 2.334; H -1.891 2.538 1.962; H -1.624 1.192 2.688; O 2.019 -3.538 -0.428; H 1.838 -2.983 -1.223; H 1.186 -4.039 -0.293; O 1.193 -3.325 -5.061; H 1.201 -2.751 -5.842; H 0.246 -3.588 -4.945; O -1.207 -2.850 -1.952; H -1.014 -3.578 -1.315; H -0.318 -2.473 -2.172; O 1.823 -2.322 2.043; H 1.981 -2.646 1.122; H 1.942 -1.353 2.012; O -1.396 -4.060 -4.442; H -1.450 -3.630 -3.554; H -2.091 -3.638 -4.971; O -0.373 0.149 3.388; H 0.471 0.271 2.901; H -0.629 -0.770 3.200; O 1.324 -2.018 -2.634; H 1.735 -1.123 -2.665; H 1.397 -2.407 -3.538; O -0.539 -4.621 0.065; H -0.830 -5.533 0.213; H -0.742 -4.122 0.893; O 2.595 0.450 -2.555; H 2.242 1.113 -3.168; H 2.367 0.787 -1.661"}], "run_times": ["a search by a learned potential (OrbMol-v2, with a cheap continuum), with single points by B3LYP-D4 in C-PCM water in PySCF, 3 runs (3 to 7 atoms): 18 to 46 s each on 8 vCPUs (AMD EPYC, Intel Xeon).", "relaxation of the likeliest forms by B3LYP-D4 in C-PCM water, in PySCF, 4 runs (3 to 10 atoms): 17 to 96 s each on 4 vCPUs (AMD EPYC).", "a search by a learned potential (OrbMol-v2, with a cheap continuum), with single points and forces by B3LYP-D4 in C-PCM water in PySCF, 2 runs (10 to 14 atoms): 76 to 194 s each on 8 vCPUs (AMD EPYC, Intel Xeon).", "vibrations by B3LYP-D4 in C-PCM water, in PySCF, 4 runs (3 to 11 atoms): 5 to 181 s each on 4 vCPUs (AMD EPYC).", "def2-TZVPD single points in PySCF, in four functionals in SMD water, and in ωB97M-V also in C-PCM and a vacuum, 6 runs (3 to 11 atoms): 11 to 281 s each on 4 vCPUs (AMD EPYC, Intel Xeon).", "a search for forms with more bound waters by a learned potential (OrbMol-v2, with a cheap continuum), with single points by B3LYP-D4 in C-PCM water in PySCF, 2 runs (10 to 14 atoms): 23 to 31 s each on 8 vCPUs (AMD EPYC, Intel Xeon).", "a search of outer waters by a learned potential (OrbMol-v2, with a cheap continuum), 7 runs (43 to 47 atoms): 537 to 858 s each on 32 vCPUs (AMD EPYC).", "relaxation with outer waters by B3LYP-D4 in C-PCM water, in PySCF, 7 runs (43 to 47 atoms): 338 to 845 s each on 16 vCPUs (AMD EPYC).", "vibrations with outer waters by B3LYP-D4 in C-PCM water, in PySCF, 8 runs (43 to 47 atoms): 960 to 1,305 s each on 32 vCPUs (AMD EPYC, Intel Xeon).", "def2-TZVPD single points in PySCF, in three functionals in SMD water, 6 runs (43 atoms): 897 to 1,358 s each on 8 vCPUs (AMD EPYC, Intel Xeon).", "relaxation of the likeliest forms by B3LYP-D4 in C-PCM water, in PySCF, 2 runs (11 to 14 atoms): 65 to 584 s each on 8 vCPUs (AMD EPYC).", "def2-TZVPD single points in PySCF, in three functionals in SMD water (47 atoms): 602 s on 16 vCPUs (AMD EPYC)."]}